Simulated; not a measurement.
{"series": "Fe adatoms at steps of Ag", "what_changes": "the step", "about": "These values are gathered from the members' own records, and the series may have further members that aren't given here. A pair of members is compared in the methods that have both. The methods disagree on it if two put it in opposite orders, each by more than any stated margin, and it's otherwise too close to tell if one is within that margin. Signs are counted likewise. A percentage is null where the mean size is within the margin. Agreement between methods doesn't show that they're right.", "quantities": [{"quantity": "barrier for hopping along the step's foot, in eV", "methods_and_checks": ["Plane-wave PAW in the DFT code. Sites and paths were searched on a learned potential that was corrected to each member's first method, and were converged in every semilocal one, while any hybrid's values are single points. The steps lie only four to six rows apart, and wider terraces weren't tried. That, the slab's thinness and its k-mesh can each move a small value by a large part of itself. A barrier for hopping is the highest saddle on the lowest route that was found from the adatom's lowest site to a copy of it, less that site's energy. Against 5 measured barriers along steps, r²SCAN+rVV10's median error is 35% (0.27 eV), and against 10 measured Ehrlich–Schwoebel barriers it is 0.15 eV (120% of their mean size), with 0.68 eV the worst. PBEsol's are 39% and 136%, and RPBE's 30% and 98%. Always guessing the median measured value would err by 18% and 0.05 eV (44%), so both miss our marks. It was noticed afterwards that one measured descent probably counts from a trap at the step's brink. Counted so, r²SCAN+rVV10's median error falls to 0.10 eV (85%), which still misses. Real steps have kinks, at which descent can be easier."], "members": [{"member": "a B step (with a triangular microfacet) of Ag(111)", "r²SCAN+rVV10": 0.401, "PBEsol": 0.406, "RPBE": 0.324}, {"member": "a close-packed step of Ag(100)", "note": "Its own record lists a doubt, and the adatom is only metastable on the surface.", "r²SCAN+rVV10": 0.375, "PBEsol": 0.457, "RPBE": 0.327}, {"member": "an A step (with a square microfacet) of Ag(111)", "r²SCAN+rVV10": 0.351, "PBEsol": 0.418, "RPBE": 0.325}], "agreement": {"margin": 0.02, "all methods": {"on_each_member's_sign": {"agree": 3, "disagree": 0}, "on_each_pair's_order": {"agree": 0, "disagree": 1, "too_close_to_tell": 2}}, "PBEsol against r²SCAN+rVV10": {"on_each_member's_sign": {"agree": 3, "disagree": 0}, "on_each_pair's_order": {"agree": 1, "disagree": 1, "too_close_to_tell": 1}, "mean_difference": 0.0513, "mean_absolute_difference_as_percent_of_the_mean_size": 13.7, "mean_absolute_difference_in_changes_between_members_as_percent_of_their_mean_size": 154.0}, "RPBE against r²SCAN+rVV10": {"on_each_member's_sign": {"agree": 3, "disagree": 0}, "on_each_pair's_order": {"agree": 0, "disagree": 0, "too_close_to_tell": 3}, "mean_difference": -0.0503, "mean_absolute_difference_as_percent_of_the_mean_size": 13.4, "mean_absolute_difference_in_changes_between_members_as_percent_of_their_mean_size": 102.0}}}, {"quantity": "Ehrlich–Schwoebel barrier, by a hop, in eV", "methods_and_checks": ["Plane-wave PAW in the DFT code. Sites and paths were searched on a learned potential that was corrected to each member's first method, and were converged in every semilocal one, while any hybrid's values are single points. The steps lie only four to six rows apart, and wider terraces weren't tried. That, the slab's thinness and its k-mesh can each move a small value by a large part of itself. An Ehrlich–Schwoebel barrier is the descent's saddle less that of the terrace's hop. Against 5 measured barriers along steps, r²SCAN+rVV10's median error is 35% (0.27 eV), and against 10 measured Ehrlich–Schwoebel barriers it is 0.15 eV (120% of their mean size), with 0.68 eV the worst. PBEsol's are 39% and 136%, and RPBE's 30% and 98%. Always guessing the median measured value would err by 18% and 0.05 eV (44%), so both miss our marks. It was noticed afterwards that one measured descent probably counts from a trap at the step's brink. Counted so, r²SCAN+rVV10's median error falls to 0.10 eV (85%), which still misses. Real steps have kinks, at which descent can be easier."], "members": [{"member": "a B step (with a triangular microfacet) of Ag(111)", "r²SCAN+rVV10": 0.464, "PBEsol": 0.517, "RPBE": 0.352}, {"member": "a close-packed step of Ag(100)", "note": "Its own record lists a doubt, and the adatom is only metastable on the surface.", "r²SCAN+rVV10": 0.324, "PBEsol": 0.335, "RPBE": 0.19}, {"member": "an A step (with a square microfacet) of Ag(111)", "r²SCAN+rVV10": 0.497, "PBEsol": 0.569, "RPBE": 0.381}], "agreement": {"margin": 0.02, "all methods": {"on_each_member's_sign": {"agree": 3, "disagree": 0}, "on_each_pair's_order": {"agree": 3, "disagree": 0}}, "PBEsol against r²SCAN+rVV10": {"on_each_member's_sign": {"agree": 3, "disagree": 0}, "on_each_pair's_order": {"agree": 3, "disagree": 0}, "mean_difference": 0.0453, "mean_absolute_difference_as_percent_of_the_mean_size": 10.6, "mean_absolute_difference_in_changes_between_members_as_percent_of_their_mean_size": 35.3}, "RPBE against r²SCAN+rVV10": {"on_each_member's_sign": {"agree": 3, "disagree": 0}, "on_each_pair's_order": {"agree": 3, "disagree": 0}, "mean_difference": -0.121, "mean_absolute_difference_as_percent_of_the_mean_size": 28.2, "mean_absolute_difference_in_changes_between_members_as_percent_of_their_mean_size": 12.7}}}, {"quantity": "Ehrlich–Schwoebel barrier, by exchange, in eV", "methods_and_checks": ["Plane-wave PAW in the DFT code. Sites and paths were searched on a learned potential that was corrected to each member's first method, and were converged in every semilocal one, while any hybrid's values are single points. The steps lie only four to six rows apart, and wider terraces weren't tried. That, the slab's thinness and its k-mesh can each move a small value by a large part of itself. An Ehrlich–Schwoebel barrier is the descent's saddle less that of the terrace's hop. Against 5 measured barriers along steps, r²SCAN+rVV10's median error is 35% (0.27 eV), and against 10 measured Ehrlich–Schwoebel barriers it is 0.15 eV (120% of their mean size), with 0.68 eV the worst. PBEsol's are 39% and 136%, and RPBE's 30% and 98%. Always guessing the median measured value would err by 18% and 0.05 eV (44%), so both miss our marks. It was noticed afterwards that one measured descent probably counts from a trap at the step's brink. Counted so, r²SCAN+rVV10's median error falls to 0.10 eV (85%), which still misses. Real steps have kinks, at which descent can be easier."], "members": [{"member": "a B step (with a triangular microfacet) of Ag(111)", "r²SCAN+rVV10": 0.057, "PBEsol": 0.028, "RPBE": 0.011}, {"member": "a close-packed step of Ag(100)", "note": "Its own record lists a doubt, and the adatom is only metastable on the surface.", "r²SCAN+rVV10": -0.23, "PBEsol": -0.344, "RPBE": -0.315}, {"member": "an A step (with a square microfacet) of Ag(111)", "r²SCAN+rVV10": 0.172, "PBEsol": 0.151, "RPBE": 0.094}], "agreement": {"margin": 0.02, "all methods": {"on_each_member's_sign": {"agree": 2, "disagree": 0, "too_close_to_tell": 1}, "on_each_pair's_order": {"agree": 3, "disagree": 0}}, "PBEsol against r²SCAN+rVV10": {"on_each_member's_sign": {"agree": 3, "disagree": 0}, "on_each_pair's_order": {"agree": 3, "disagree": 0}, "mean_difference": -0.0547, "mean_absolute_difference_as_percent_of_the_mean_size": 35.7, "mean_absolute_difference_in_changes_between_members_as_percent_of_their_mean_size": 23.1}, "RPBE against r²SCAN+rVV10": {"on_each_member's_sign": {"agree": 2, "disagree": 0, "too_close_to_tell": 1}, "on_each_pair's_order": {"agree": 3, "disagree": 0}, "mean_difference": -0.0697, "mean_absolute_difference_as_percent_of_the_mean_size": 45.5, "mean_absolute_difference_in_changes_between_members_as_percent_of_their_mean_size": 9.7}}}, {"quantity": "energy at the step's foot, from the terrace, in eV", "methods_and_checks": ["Plane-wave PAW in the DFT code. Sites and paths were searched on a learned potential that was corrected to each member's first method, and were converged in every semilocal one, while any hybrid's values are single points. The steps lie only four to six rows apart, and wider terraces weren't tried. That, the slab's thinness and its k-mesh can each move a small value by a large part of itself. It is negative where the step's foot binds the adatom more strongly than the terrace does. It wasn't checked against measurements."], "members": [{"member": "a B step (with a triangular microfacet) of Ag(111)", "r²SCAN+rVV10": -0.694, "PBEsol": -0.765, "RPBE": -0.543}, {"member": "a close-packed step of Ag(100)", "note": "Its own record lists a doubt, and the adatom is only metastable on the surface.", "r²SCAN+rVV10": -0.388, "PBEsol": -0.381, "RPBE": -0.285}, {"member": "an A step (with a square microfacet) of Ag(111)", "r²SCAN+rVV10": -0.646, "PBEsol": -0.721, "RPBE": -0.511}], "agreement": {"margin": 0.02, "all methods": {"on_each_member's_sign": {"agree": 3, "disagree": 0}, "on_each_pair's_order": {"agree": 3, "disagree": 0}}, "PBEsol against r²SCAN+rVV10": {"on_each_member's_sign": {"agree": 3, "disagree": 0}, "on_each_pair's_order": {"agree": 3, "disagree": 0}, "mean_difference": -0.0463, "mean_absolute_difference_as_percent_of_the_mean_size": 8.9, "mean_absolute_difference_in_changes_between_members_as_percent_of_their_mean_size": 26.8}, "RPBE against r²SCAN+rVV10": {"on_each_member's_sign": {"agree": 3, "disagree": 0}, "on_each_pair's_order": {"agree": 3, "disagree": 0}, "mean_difference": 0.13, "mean_absolute_difference_as_percent_of_the_mean_size": 22.5, "mean_absolute_difference_in_changes_between_members_as_percent_of_their_mean_size": 15.7}}}, {"quantity": "adsorption energy at the step's foot, in eV", "methods_and_checks": ["Plane-wave PAW in the DFT code. Sites and paths were searched on a learned potential that was corrected to each member's first method, and were converged in every semilocal one, while any hybrid's values are single points. The steps lie only four to six rows apart, and wider terraces weren't tried. That, the slab's thinness and its k-mesh can each move a small value by a large part of itself. An adsorption energy is from the clean slab and the free atom, and is negative where the atom binds. Against 26 measured adsorption energies of metal atoms, nearly all on metals, r²SCAN+rVV10's median error is 26% (0.53 eV; always guessing the measured median gives 15%), and it binds too strongly in 21. That misses our mark of 10%."], "members": [{"member": "a B step (with a triangular microfacet) of Ag(111)", "r²SCAN+rVV10": -3.184, "PBEsol": -3.512, "RPBE": -2.42}, {"member": "a close-packed step of Ag(100)", "note": "Its own record lists a doubt, and the adatom is only metastable on the surface.", "r²SCAN+rVV10": -3.035, "PBEsol": -3.389, "RPBE": -2.261}, {"member": "an A step (with a square microfacet) of Ag(111)", "r²SCAN+rVV10": -3.088, "PBEsol": -3.426, "RPBE": -2.34}], "agreement": {"margin": 0.02, "all methods": {"on_each_member's_sign": {"agree": 3, "disagree": 0}, "on_each_pair's_order": {"agree": 3, "disagree": 0}}, "PBEsol against r²SCAN+rVV10": {"on_each_member's_sign": {"agree": 3, "disagree": 0}, "on_each_pair's_order": {"agree": 3, "disagree": 0}, "mean_difference": -0.34, "mean_absolute_difference_as_percent_of_the_mean_size": 11.0, "mean_absolute_difference_in_changes_between_members_as_percent_of_their_mean_size": 17.4}, "RPBE against r²SCAN+rVV10": {"on_each_member's_sign": {"agree": 3, "disagree": 0}, "on_each_pair's_order": {"agree": 3, "disagree": 0}, "mean_difference": 0.762, "mean_absolute_difference_as_percent_of_the_mean_size": 24.6, "mean_absolute_difference_in_changes_between_members_as_percent_of_their_mean_size": 17.4}}}]}